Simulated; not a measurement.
{"formula": "MoSb2", "space_group": "C2/m", "property": "band gap", "method": {"name": "HSE06, without phonons or spin–orbit coupling, but for the values that name the coupling", "program": "dft", "known_error": "In our tests HSE06 closed several narrow gaps, of up to 0.3 eV, and an optical one of 0.75 eV. A zero can also be false where the real crystal has a lower symmetry."}, "caution": "The crystal's structure or ground state is in some doubt; see the notes after the results.", "structure": {"cell": {"a": 10.039, "b": 3.579, "c": 8.274, "beta": 119.9}, "sites": [["Mo", "4i", 0.1511, 0, 0.198], ["Sb", "4i", 0.1512, 0, 0.5388], ["Sb", "4i", 0.4038, 0, 0.107]], "relaxed_in": "r²SCAN", "starting_structure": "a calculated one, made by putting other elements into a structure from the Materials Project or the Crystallography Open Database and relaxing it with the learned potential PET-OMat"}, "values": {"band_gap_eV": 0.0, "band_gap_with_spin_orbit_eV": 0.0}, "ground_state": {"method": "r²SCAN", "program": "dft", "energy_above_hull_meV_per_atom": 6, "band_gap_eV": 0.0, "band_gap_with_spin_orbit_eV": 0.0, "magnetic_order": "none"}, "notes_on_the_results": {"notes": ["When HSE06 is made self-consistent with spin–orbit coupling, there is still no gap.", "The remaining notes are on the crystal's structure and ground state.", "Learned potentials relaxed some other structures of this formula and put them higher, and DFT didn't calculate them, so one may still be lower."]}, "run_times": {"this_property": ["HSE06 single point with band energies (6 atoms, 108 k-points, bands at 7 k-points): 91 s on 16 vCPUs (AMD EPYC).", "r²SCAN+SOC single point with band energies (6 atoms, 240 k-points, with a search for the band edges over many further k-points): 16 s on 16 vCPUs (AMD EPYC).", "HSE06+SOC single point with band energies (6 atoms, 108 k-points, bands at 4 k-points): 7.6 min on 16 vCPUs (AMD EPYC).", "Together these used 2.5 vCPU-hours."]}}